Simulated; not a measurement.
{"formula": "LaIrO5", "space_group": "P-1", "property": "vacancy", "of": {"defect": "Ir vacancy", "charge": 0}, "method": {"name": "r²SCAN supercell, relaxed in a fixed cell", "program": "dft", "known_error": "In 25 pure metals the vacancy's energy was 0.3 eV from the measured one on average and up to 1.1 eV off; no alloy or metallic compound was checked, and of magnetic compounds only two oxides, whose O vacancies were 0.3 and 0.9 eV too high."}, "notes": ["An element's sites are numbered in the order in which the structure lists them.", "The values leave out spin–orbit coupling.", "The remaining notes are on the crystal's structure and ground state.", "The ground state's two gaps alone don't show whether spin–orbit coupling has inverted the bands.", "Without a U, r²SCAN can turn an insulating oxide or halide with moments into a metal.", "The magnetic orders were compared without spin–orbit coupling, which is strong on Ir, and can change which is lowest.", "r²SCAN can give a metal moments that are too large, or that the real one lacks, and can choose the wrong order."], "caution": "The crystal's structure or ground state is in some doubt; see the notes after the results.", "values": {"formation_energy_with_its_atom_put_in_its_element_eV": null, "element_as": null, "change_of_net_moment_muB": null}, "structure": {"cell": {"a": 5.613, "b": 5.681, "c": 7.522, "alpha": 69.82, "beta": 70.16, "gamma": 71.7}, "sites": [["La", "2i", 0.4409, 0.5569, 0.2486], ["Ir", "1a", 0, 0, 0], ["Ir", "1b", 0, 0, 0.5], ["O", "2i", 0.0112, 0.8665, 0.2821], ["O", "2i", 0.2054, 0.2192, 0.3364], ["O", "2i", 0.2486, 0.1767, 0.9391], ["O", "2i", 0.2614, 0.7059, 0.9624], ["O", "2i", 0.299, 0.7328, 0.5322]], "relaxed_in": "r²SCAN", "starting_structure": "a calculated one from the Alexandria database"}, "ground_state": {"method": "r²SCAN", "program": "dft", "energy_above_hull_meV_per_atom": 147, "magnetic_order": "antiferromagnetic", "kind_of_order_is_decided_in_this_method": false}, "notes_on_the_results": {"notes": ["Its energy isn't settled. It moves atoms over 5.1 Å away by up to 1.5 Å, so the whole supercell is changing its structure. It changes the moments of atoms over 5.1 Å away by up to 0.6 μB, so the supercell has left the crystal's magnetic state. In a supercell of 84 atoms that repeats every 10.9 Å, the calculation gave 2.89 eV for the vacancy on Ir1, against fcc Ir (space group Fm-3m). Relaxed again without the vacancy, the supercell stays 0.16 eV above the undistorted crystal, so the vacancy is set against the undistorted one, with only 0.05 eV taken off for that. The cell's net moment changed by 3.68 μB. A lone vacancy's energy in this crystal may be very different, so nothing here counts as a value. A learned potential (PET-OMat) gave DFT its first guess.", "The remaining notes are on the crystal's structure and ground state.", "The crystal's relaxation began in space group C2/c with 14 atoms in the primitive cell, and didn't keep that symmetry.", "The magnetic order is undecided, since the lowest states are too close to rank with confidence.", "Against the structure on which the magnetic orders were first compared, the lowest one's relaxation strains the crystal by up to 2.4% and shifts atoms by up to 0.52 Å."]}, "run_times": {"this_property": ["The learned potential PET-OMat, relaxations of a supercell with a vacancy (83 atoms, 4 defect positions): 7.4 min on 16 vCPUs (AMD EPYC).", "r²SCAN relaxation in a fixed cell, 9 runs (83 atoms, 18 k-points, spin-polarised): from 27 min (15 steps) to 3.1 h (39 steps) on 16 vCPUs, summing to 15 h.", "r²SCAN relaxation in a fixed cell, 4 runs (18 k-points, spin-polarised): from 2.0 h (83 atoms, 11 steps) to 3.9 h (83 atoms, 33 steps) on 32 vCPUs (AMD EPYC), summing to 12 h.", "r²SCAN relaxation in a fixed cell, with its SCF unconverged, 4 runs (18 k-points, spin-polarised): from 5.8 min (83 atoms) to 38 min (83 atoms, 1 step) on 16 vCPUs, summing to 72 min.", "r²SCAN single point, 6 runs (spin-polarised): from 55 s (28 atoms, 54 k-points) to 8.9 min (83 atoms, 18 k-points) on 16 vCPUs (AMD EPYC), summing to 32 min.", "r²SCAN single point, 2 runs (140 k-points, spin-polarised): 26 min (83 atoms) and 35 min (84 atoms) on 32 vCPUs (AMD EPYC).", "Together these used 686 vCPU-hours.", "Its runs, timed or not, include those on the perfect crystal, but not any shared ones behind its element's energy."]}}